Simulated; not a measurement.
{"formula": "Y2V2O7", "space_group": "P-1", "property": "surface energy and band edges", "of": {"face": "(0 0 1)", "terminations": ["YO, with O at 0.39 Å beneath it as cut", "O, with YO at 0.71 Å beneath it as cut"]}, "method": {"name": "r²SCAN+U (U = 1 eV on V) on a slab", "program": "dft"}, "notes": ["The cut breaks 10.1 Y–O (2.22 to 2.38 Å) and 2.5 V–O (1.95 Å) bonds per nm², for the two new faces together.", "The slab's two sides differ, so its energy and stress are their means, and any pair of numbers is in the order of the terminations.", "In the slab, the orbitals that have a U started from the crystal's own filling. The free atoms were slightly shaken. The outer ions' other fillings weren't searched, and one may lie lower.", "The slab is bare and stoichiometric. A learned potential (PET-OMat) chose its cut and starting positions, from which r²SCAN+U relaxed it, with its middle held.", "The remaining notes are on the crystal's structure and ground state.", "In our tests on oxides, the gap in r²SCAN with a U missed measured ones by 0.5 eV on average, and was about as often too wide as too narrow.", "r²SCAN+U can choose the wrong magnetic order, or give one to a crystal that really has none.", "With a U, an order of the d orbitals can distort a crystal far more than it really does."], "caution": "Some of these results are doubtful; see the notes after them.", "values": {"mean_surface_energy_J_per_m2": null, "ionisation_energy_eV": null, "electron_affinity_eV": null}, "structure": {"cell": {"a": 5.787, "b": 7.261, "c": 8.158, "alpha": 82.98, "beta": 81.17, "gamma": 71.27}, "sites": [["Y", "2i", 0.1805, 0.3525, 0.3456], ["Y", "2i", 0.2016, 0.8407, 0.8437], ["V", "2i", 0.2325, 0.8354, 0.4417], ["V", "2i", 0.2865, 0.3072, 0.8994], ["O", "2i", 0.0521, 0.0851, 0.3514], ["O", "2i", 0.0947, 0.6436, 0.4252], ["O", "2i", 0.1118, 0.1436, 0.9347], ["O", "2i", 0.1259, 0.5468, 0.835], ["O", "2i", 0.4163, 0.3035, 0.08], ["O", "2i", 0.4439, 0.7974, 0.6032], ["O", "2i", 0.483, 0.7788, 0.2488]], "relaxed_in": "r²SCAN+U (U = 1 eV on V)", "starting_structure": "a calculated one from the Materials Project", "slab": {"atoms": 44, "thickness_A": 16.1, "surface_cell": {"a": 5.79, "b": 7.26, "gamma": 108.7}}}, "ground_state": {"method": "r²SCAN+U", "program": "dft", "energy_above_hull_meV_per_atom": 79, "magnetic_order": "ferromagnetic", "kind_of_order_is_decided_in_this_method": false}, "notes_on_the_results": {"notes": ["The slab, or the cell that it's set against, may not have kept the crystal's state of spins and orbitals. So its figures are unreliable, and none is given as a value.", "The remaining notes are on the crystal's structure and ground state.", "The crystal's relaxation began in space group C2/m with 11 atoms in the primitive cell, and didn't keep that symmetry.", "Another structure of this formula, one from the Materials Project in space group Fd-3m, lies 39 meV per atom below the crystal.", "The magnetic order is undecided, since an order that lay near or below parallel spins in rougher runs has no final run on this structure."], "on_the_method": {"known_error": "None applies, since it gives no value."}}, "run_times": {"this_property": ["The learned potential PET-OMat, first guess at the structure, which DFT may not use (44 atoms): 11 s on 4 vCPUs (Intel Xeon).", "The learned potential PET-OMat, screening and relaxations of candidate slabs, 4 runs: from 2.5 min (at most 96 atoms, 1 face) to 15 min (at most 200 atoms, 10 faces) on 16 vCPUs, summing to 33 min.", "r²SCAN+U relaxation in a fixed cell, 12 runs (spin-polarised): from 1.9 min (44 atoms, 16 k-points, cell with vacuum, 8 steps) to 15 min (176 atoms, 4 k-points, cell with vacuum, 7 steps) on 16 vCPUs (AMD EPYC), summing to 84 min.", "r²SCAN+U single point, 17 runs (spin-polarised): from 47 s (88 atoms, 3 k-points, cell with vacuum) to 15 min (176 atoms, 15 k-points, cell with vacuum) on 16 vCPUs, summing to 62 min.", "r²SCAN+U single point with band energies, 5 runs (spin-polarised): from 15 s (22 atoms, 24 k-points, bands at 1 k-point) to 24 min (176 atoms, 10 k-points, bands at 14 k-points, cell with vacuum) on 16 vCPUs, summing to 53 min.", "HSE06 single point with band energies (22 atoms, 24 k-points, bands at 4 k-points, spin-polarised): 76 s on 16 vCPUs (AMD EPYC).", "HSE06 single point, 3 runs (3 k-points, spin-polarised, cell with vacuum): from 2.8 h (88 atoms) to 9.0 h (132 atoms) on 32 vCPUs, summing to 16 h.", "Together these used 559 vCPU-hours.", "These runs were for 5 cuts of its faces together."]}}